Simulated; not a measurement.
{"formula": "Ba13Sn8Si6As22", "space_group": "I-42m", "property": "point defect", "of": {"defect": "O on As's site", "site": ["As", "8g", 0.1868, 0, 0.5]}, "method": {"name": "r²SCAN+rVV10 supercell at one k-point, searched from several starting structures in PBEsol, corrected for its size, and set against HSE06's band edges", "program": "VASP 6.6.1, with our DFT code for the band edges and the permittivity, and pydefect 0.10.1 for the correction"}, "notes": ["O₂ is taken as no richer than at 1000 K and 1 bar, and all else is at 0 K."], "caution": "Some of these results are doubtful; see the notes after them.", "values": {"host_band_gap_eV": 1.18, "stable_charges": [1, -1], "further_charges_may_be_stable": true, "transition_levels": [{"charges": "+1/-1", "above_valence_band_eV": 1.08, "below_conduction_band_eV": 0.1}], "formation_energy_with_fermi_level_at_valence_band_top_eV": {"+1": 0.75, "-1": 2.91}, "formation_energy_with_fermi_level_in_mid_gap_eV": 1.34, "growth_for_these_energies": {"favours_the_defect": "most", "chemical_potentials_from_elements_at_0_K_eV": {"O": -4.66, "As": -0.47}, "in_equilibrium_with": ["elemental Si", "elemental Sn", "solid Ba₃Sn₂As₄ from the Materials Project", "solid BaSiO₃ from the Materials Project"]}}, "structure": {"cell": {"a": 14.488, "c": 13.624}, "sites": [["Ba", "2a", 0, 0, 0], ["Ba", "8i", 0.1675, 0.1675, 0.326], ["Ba", "16j", 0.1255, 0.367, 0.5844], ["Sn", "16j", 0.0497, 0.2279, 0.8334], ["Si", "4d", 0, 0.5, 0.25], ["Si", "8i", 0.0846, 0.0846, 0.5994], ["As", "4e", 0, 0, 0.2844], ["As", "8g", 0.1868, 0, 0.5], ["As", "8i", 0.1695, 0.1695, 0.9738], ["As", "8i", 0.1791, 0.1791, 0.6981], ["As", "16j", 0.0922, 0.3982, 0.3444]], "relaxed_in": "r²SCAN+rVV10", "starting_structure": "a measured one from the Crystallography Open Database"}, "ground_state": {"method": "r²SCAN+rVV10", "program": "our DFT code", "energy_above_hull_meV_per_atom": 0, "magnetic_order": "none"}, "notes_on_the_results": {"notes": ["Charges from +1 to −1 were calculated, in a supercell of 49 atoms whose images lie 12.3 Å apart. There, at one mean-value k-point, away from Γ, VASP relaxed twelve defect structures with PBEsol, and then, with r²SCAN+rVV10, the best at each charge that the defect held. A relaxation stops, often at its first step in the second functional, once it is predicted to gain under 4 meV more in the first or 8 meV in the second, and that gain is counted. One that runs out of steps may have up to 50 meV left. The size correction (after Kumagai and Oba) uses a static permittivity taken as 20 to 23 by axis. In our DFT code's perturbation theory with r²SCAN a polar vibration is too near zero in frequency to fix the permittivity, and that vibration is taken as real and very soft. Of three sites it is on the one that is lowest at a charge of +1, by 0.56 and 1.34 eV in PBEsol. Its other charges were started only there, and on another site its levels may differ. Of the five sites that As has, only three were calculated.", "Aligned by the mean electrostatic potential, HSE06's valence-band top lies 0.15 eV below r²SCAN+rVV10's, and its conduction-band bottom 0.12 eV above r²SCAN+rVV10's, whose gap is 0.90 eV with the supercell's settings. These values leave out spin–orbit coupling, which narrows the ground state's gap by 0.02 eV. Unless it is said below, a deep level stays put while those edges move, so its depth changes by that edge's shift.", "The level (+1/−1) takes more than one electron at once, but there the charge 0 lies 0.08 eV higher by a hydrogen-like estimate, so near that a negative U isn't shown.", "At a charge of +1, it has 2 Si at 1.71 Å, where As had 2 Si at 2.35 Å, and lies 0.8 Å off the site. At a charge of −1, it has 1 Si at 1.63 Å, where As had 2 Si at 2.35 Å (of which 1 Si is now 3.20 Å away), and lies 1.2 Å off the site.", "The level (+1/−1) lies so near the conduction-band bottom that the charge −1 may not be stable. Only the nearest neighbours are listed, so longer bonds may be left out.", "The remaining notes are on the crystal's structure and ground state.", "At its size, the gap in r²SCAN+rVV10 is typically 20 to 40% too narrow, by our tests, and can be under half the real one."], "on_the_method": {"known_error": "Twenty donors' levels were 0.15 eV from measured ones on average, but the seven deeper than 0.1 eV were 0.4 off and the worst 1.4; formation energies were 0.5 eV off for Schottky and Frenkel pairs, nearly all in halides, and a like calculation of neutral oxygen vacancies was 0.8 eV off."}}, "run_times": {"this_property": ["Our DFT code, r²SCAN single point (49 atoms, 2×2×2 k-mesh): 42 s on 4 vCPUs (AMD EPYC).", "Our DFT code, r²SCAN single point (49 atoms, 3×3×3 k-mesh): 23 s on 16 vCPUs (AMD EPYC).", "Our DFT code, r²SCAN single point with band energies, 4 runs (49 atoms): from 41 s (3×3×3 k-mesh, bands at 4 k-points) to 87 s (2×2×2 k-mesh, bands at 30 k-points) on 16 vCPUs, summing to 4.3 min.", "Our DFT code, HSE06 single point with band energies (49 atoms, 4 k-points, bands at 1 k-point): 15 min on 32 vCPUs (Intel Xeon).", "Our DFT code, r²SCAN DFPT Γ-point phonons, permittivity and Born charges with their ground state (49 atoms, 3×3×3 k-mesh, further k-points of its own for the field's response): 40 min on 16 vCPUs (Intel Xeon).", "Our DFT code, r²SCAN DFPT Γ-point phonons with their ground state (49 atoms, 4×4×4 k-mesh): 44 min on 16 vCPUs (Intel Xeon).", "pydefect, finite-size charge corrections, 11 runs: 2 s each on 4 vCPUs (AMD EPYC), summing to 22 s.", "Its runs, timed or not, include those on the perfect crystal, and any on an element, but not those behind its hull of competing phases."]}}